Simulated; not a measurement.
{"formula": "Sc2ZrGaC", "space_group": "P4/mmm", "property": "plasma frequency and Fermi velocity", "method": {"name": "r²SCAN", "program": "The DFT code and BoltzTraP2 26.3.1", "known_error": "In our tests on 28 metals, its plasma frequencies missed the measured ones by 13% in the median and were mostly too high, most of all in the magnets Fe and FeSn, at 1.7 and 2.6 times the measured."}, "notes": ["BoltzTraP2 interpolated the bands from 224 irreducible k-points. The sums over the Fermi surface are at 300 K, without spin–orbit coupling. The plasma frequency is Drude's, unscreened. All electrons are taken to have one mean free path λ, which isn't calculated. Correlations that make electrons heavier are left out."], "structure": {"cell": {"a": 4.441, "c": 4.524}, "sites": [["Sc", "2e", 0, 0.5, 0.5], ["Zr", "1a", 0, 0, 0], ["Ga", "1c", 0.5, 0.5, 0], ["C", "1b", 0, 0, 0.5]], "relaxed_in": "r²SCAN", "starting_structure": "a calculated one from the Alexandria database"}, "values": {"plasma_frequency_eV": 3.19, "rms_fermi_velocity_1e5_m_per_s": 4.31, "resistivity_times_mean_free_path_1e-16_ohm_m2": 21.0, "lowest_plasma_frequency_eV": 2.91, "highest_plasma_frequency_eV": 3.68, "resistivity_times_mean_free_path_along_best_axis_1e-16_ohm_m2": 16.3, "resistivity_times_mean_free_path_along_worst_axis_1e-16_ohm_m2": 24.6}, "ground_state": {"method": "r²SCAN", "program": "dft", "energy_above_hull_meV_per_atom": 41, "magnetic_order": "none"}, "notes_on_the_results": {"notes": ["The plasma frequency is 2.91 eV in the ab plane and 3.68 along c, with a root mean square of 3.19. On their own k-mesh, these sums have 0.37 states per eV and atom at the Fermi level.", "The resistivity times λ is 24.6 × 10⁻¹⁶ Ω m² in the ab plane and 16.3 along c, with a harmonic mean of 21.0."]}, "run_times": {"this_property": ["r²SCAN single point with band energies, 3 runs (5 atoms, 490 k-points): from 9 s (bands at 90 k-points) to 13 s (bands at 320 k-points) on 4 vCPUs (AMD EPYC), summing to 33 s.", "BoltzTraP2, band interpolation and Boltzmann transport, 2 runs (5 atoms, 2 bands): 2 s (90 irreducible k-points) and 2 s (224 irreducible k-points) on 4 vCPUs (Intel Xeon).", "Together these used 2.5 vCPU-minutes."]}}